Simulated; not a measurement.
{"material": "amorphous Hf₀.₆La₀.₄O₁.₁N₀.₄₇ on GaN", "family": "amorphous insulators on GaN and silicon carbide", "design": {"channel": "GaN", "host": "Hf", "guest": "La", "share": 0.4, "nitrogen": 0.3}, "what": "one periodic stack of amorphous Hf₀.₆La₀.₄O₁.₁N₀.₄₇ and GaN(0001), with two interfaces", "formula": "Ga120Hf24La16H18N142O48", "method": "Quenched from the melt with the learned potential PET-MAD, and partly relaxed in r²SCAN with the channel's inner planes held. The barriers use this stack's line-up, HSE06 edges for the channel, and dielectric-dependent PBE0 edges for the vibrating glass. The channel is two mirrored halves, whose backs are capped with hydrogen and face each other across a gap.", "check_against_measurements": {"summary": "Barriers for holes were compared with 18 photoemission values from three groups, mostly of simple oxides on GaN. A change of insulator within one group's values was 0.63 eV off, against 1.03 eV for predicting no change, but among the metal oxides alone it was hardly better than predicting no change. Barriers for electrons failed the same check (1.6 eV off, no better than no change), and oxynitrides, the interface's own dipole and the other properties are unchecked.", "properties": {"barrier for holes": {"bar": "missed, with an error in a change of 0.63 eV, where 0.5 was allowed and predicting no change gives 1.03", "least_change_taken_as_resolved": "0.65 eV"}}, "failed": {"barrier for electrons": "an error in a change of 1.63 eV, against a bar of 0.50 and 1.60 for predicting no change"}}, "known_limit": "Against 12 measured cases on GaN and SiC, ten of this method's conduction edges were within about 0.8 eV, as often high as low. MgO's was about 3 eV too low, and that of an oxide of Al and Ti 1.5 eV too high. So a change in the barrier for electrons between insulators was no better than predicting none.", "caveats": ["By our own rule, a cell is partly crystallised if its cations' strongest Bragg peak is over half a perfect crystal's. Glassy ones have 0.15 to 0.4 of it, and some lie between.", "The hybrid's gaps of these glasses can miss those of real films by about 2 eV either way. Silica's is 9.9 eV against a measured 8.9 (Afanas'ev and Stesmans, 2000), and MgO's barriers on GaN are 2.3 eV for holes and 0.1 for electrons, against a measured 1.2 and 2.8 (Supardan and colleagues, 2019)."], "against_photoemission": "This very pair wasn't compared. In the check's HfO₂ on GaN, the barrier for holes is 0.31 eV above the median of 2 series of measurements (whose values span 1.3 eV). Nitrogen moves the valence edge, and this design may miss by another amount.", "quench_ps": 13.8, "partly_crystallised": false, "strongest_bragg_peak_of_the_cations": 0.203, "barriers_ev": {"electrons": 0.566, "holes": 0.331}, "r2scan_gap_at_one_k_point_ev": 1.568, "largest_force_left_ev_angstrom": 0.077, "structure_from_learned_potential": {"lattice_angstrom": [[9.567, 5.524, 0.0], [-9.567, 5.524, 0.0], [0.0, 0.0, 47.267]], "sites_fractional": [["Ga", 0.0172, 0.5044, 0.5928], ["Ga", 0.1576, 0.8345, 0.5935], ["Ga", 0.9968, 0.0011, 0.5965], ["Ga", 0.1649, 0.3566, 0.5941], ["Ga", 0.3133, 0.651, 0.5935], ["Ga", 0.3346, 0.1737, 0.5874], ["Ga", 0.5027, 0.5099, 0.5939], ["Ga", 0.6737, 0.8395, 0.5928], ["Ga", 0.4902, 0.9902, 0.598], ["Ga", 0.6725, 0.3337, 0.5972], ["Ga", 0.833, 0.6657, 0.5928], ["Ga", 0.8351, 0.1697, 0.5947], ["N", 0.1672, 0.6794, 0.5779], ["N", 0.3297, 0.0025, 0.5811], ["N", 0.1652, 0.1764, 0.584], ["N", 0.3385, 0.501, 0.5782], ["N", 0.4928, 0.8248, 0.5825], ["N", 0.5053, 0.3396, 0.581], ["N", 0.6694, 0.6706, 0.5793], ["N", 0.8381, 0.0064, 0.5796], ["N", 0.66, 0.1597, 0.5827], ["N", 0.8406, 0.4997, 0.5815], ["N", 0.9957, 0.8383, 0.5798], ["N", 0.9933, 0.3302, 0.5776], ["Ga", 0.1666, 0.668, 0.5377], ["Ga", 0.3333, 0.9982, 0.5387], ["Ga", 0.1639, 0.1677, 0.5392], ["Ga", 0.3343, 0.5002, 0.538], ["Ga", 0.4986, 0.8318, 0.54], ["Ga", 0.5032, 0.3364, 0.5387], ["Ga", 0.667, 0.6675, 0.5385], ["Ga", 0.8344, 0.0015, 0.5388], ["Ga", 0.6659, 0.1655, 0.5404], ["Ga", 0.8347, 0.4995, 0.5395], ["Ga", 0.9993, 0.834, 0.5388], ["Ga", 0.9985, 0.3324, 0.5377], ["N", 0.0, 0.5, 0.5251], ["N", 0.1667, 0.8333, 0.5251], ["N", 0.0, 0.0, 0.5251], ["N", 0.1667, 0.3333, 0.5251], ["N", 0.3333, 0.6667, 0.5251], ["N", 0.3333, 0.1667, 0.5251], ["N", 0.5, 0.5, 0.5251], ["N", 0.6667, 0.8333, 0.5251], ["N", 0.5, 0.0, 0.5251], ["N", 0.6667, 0.3333, 0.5251], ["N", 0.8333, 0.6667, 0.5251], ["N", 0.8333, 0.1667, 0.5251], ["Ga", 0.0, 0.5, 0.4837], ["Ga", 0.1667, 0.8333, 0.4837], ["Ga", 0.0, 0.0, 0.4837], ["Ga", 0.1667, 0.3333, 0.4837], ["Ga", 0.3333, 0.6667, 0.4837], ["Ga", 0.3333, 0.1667, 0.4837], ["Ga", 0.5, 0.5, 0.4837], ["Ga", 0.6667, 0.8333, 0.4837], ["Ga", 0.5, 0.0, 0.4837], ["Ga", 0.6667, 0.3333, 0.4837], ["Ga", 0.8333, 0.6667, 0.4837], ["Ga", 0.8333, 0.1667, 0.4837], ["N", 0.1667, 0.6667, 0.4702], ["N", 0.3333, 1.0, 0.4702], ["N", 0.1667, 0.1667, 0.4702], ["N", 0.3333, 0.5, 0.4702], ["N", 0.5, 0.8333, 0.4702], ["N", 0.5, 0.3333, 0.4702], ["N", 0.6667, 0.6667, 0.4702], ["N", 0.8333, 1.0, 0.4702], ["N", 0.6667, 0.1667, 0.4702], ["N", 0.8333, 0.5, 0.4702], ["N", 0.0, 0.8333, 0.4702], ["N", 1.0, 0.3333, 0.4702], ["Ga", 0.1667, 0.6667, 0.4288], ["Ga", 0.3333, 1.0, 0.4288], ["Ga", 0.1667, 0.1667, 0.4288], ["Ga", 0.3333, 0.5, 0.4288], ["Ga", 0.5, 0.8333, 0.4288], ["Ga", 0.5, 0.3333, 0.4288], ["Ga", 0.6667, 0.6667, 0.4288], ["Ga", 0.8333, 1.0, 0.4288], ["Ga", 0.6667, 0.1667, 0.4288], ["Ga", 0.8333, 0.5, 0.4288], ["Ga", 0.0, 0.8333, 0.4288], ["Ga", 1.0, 0.3333, 0.4288], ["N", 0.0, 0.5, 0.4152], ["N", 0.1667, 0.8333, 0.4152], ["N", 0.0, 0.0, 0.4152], ["N", 0.1667, 0.3333, 0.4152], ["N", 0.3333, 0.6667, 0.4152], ["N", 0.3333, 0.1667, 0.4152], ["N", 0.5, 0.5, 0.4152], ["N", 0.6667, 0.8333, 0.4152], ["N", 0.5, 0.0, 0.4152], ["N", 0.6667, 0.3333, 0.4152], ["N", 0.8333, 0.6667, 0.4152], ["N", 0.8333, 0.1667, 0.4152], ["Ga", 0.0, 0.5, 0.3738], ["Ga", 0.1667, 0.8333, 0.3738], ["Ga", 0.0, 0.0, 0.3738], ["Ga", 0.1667, 0.3333, 0.3738], ["Ga", 0.3333, 0.6667, 0.3738], ["Ga", 0.3333, 0.1667, 0.3738], ["Ga", 0.5, 0.5, 0.3738], ["Ga", 0.6667, 0.8333, 0.3738], ["Ga", 0.5, 0.0, 0.3738], ["Ga", 0.6667, 0.3333, 0.3738], ["Ga", 0.8333, 0.6667, 0.3738], ["Ga", 0.8333, 0.1667, 0.3738], ["N", 0.1667, 0.6667, 0.3603], ["N", 0.3333, 1.0, 0.3603], ["N", 0.1667, 0.1667, 0.3603], ["N", 0.3333, 0.5, 0.3603], ["N", 0.5, 0.8333, 0.3603], ["N", 0.5, 0.3333, 0.3603], ["N", 0.6667, 0.6667, 0.3603], ["N", 0.8333, 1.0, 0.3603], ["N", 0.6667, 0.1667, 0.3603], ["N", 0.8333, 0.5, 0.3603], ["N", 0.0, 0.8333, 0.3603], ["N", 1.0, 0.3333, 0.3603], ["H", 0.3333, 1.0, 0.3387], ["H", 0.1667, 0.1667, 0.3387], ["H", 0.3333, 0.5, 0.3387], ["H", 0.5, 0.8333, 0.3387], ["H", 0.6667, 0.6667, 0.3387], ["H", 0.6667, 0.1667, 0.3387], ["H", 0.8333, 0.5, 0.3387], ["H", 0.0, 0.8333, 0.3387], ["H", 1.0, 0.3333, 0.3387], ["Ga", 0.0034, 0.5058, 0.997], ["Ga", 0.1653, 0.8437, 0.9975], ["Ga", 0.9934, 0.9897, 0.9989], ["Ga", 0.1553, 0.3212, 0.9975], ["Ga", 0.3312, 0.6638, 0.9972], ["Ga", 0.3351, 0.1643, 0.9974], ["Ga", 0.4961, 0.4968, 0.0141], ["Ga", 0.6601, 0.8287, 0.0013], ["Ga", 0.495, 0.9937, 0.9961], ["Ga", 0.6701, 0.3296, 0.997], ["Ga", 0.825, 0.6586, 0.9999], ["Ga", 0.8319, 0.1665, 0.011], ["N", 0.1679, 0.672, 0.0117], ["N", 0.3382, 0.0032, 0.0134], ["N", 0.1629, 0.1593, 0.0121], ["N", 0.3236, 0.4913, 0.0137], ["N", 0.4943, 0.8298, 0.0131], ["N", 0.5051, 0.3319, 0.0142], ["N", 0.6644, 0.6664, 0.0161], ["N", 0.8295, 0.996, 0.0146], ["N", 0.6609, 0.1616, 0.0135], ["N", 0.8332, 0.4954, 0.0129], ["N", 0.9896, 0.8254, 0.0139], ["N", 0.9997, 0.3373, 0.0143], ["Ga", 0.1667, 0.6685, 0.0533], ["Ga", 0.3336, 0.9996, 0.054], ["Ga", 0.1667, 0.1654, 0.0537], ["Ga", 0.3274, 0.4997, 0.0558], ["Ga", 0.4982, 0.8334, 0.0541], ["Ga", 0.5005, 0.3279, 0.0559], ["Ga", 0.6708, 0.6703, 0.057], ["Ga", 0.8337, 0.9971, 0.0562], ["Ga", 0.6619, 0.1655, 0.0554], ["Ga", 0.8338, 0.4991, 0.054], ["Ga", 0.9999, 0.8324, 0.0545], ["Ga", 0.0031, 0.3376, 0.0558], ["N", 0.0, 0.5, 0.0685], ["N", 0.1667, 0.8333, 0.0685], ["N", 0.0, 0.0, 0.0685], ["N", 0.1667, 0.3333, 0.0685], ["N", 0.3333, 0.6667, 0.0685], ["N", 0.3333, 0.1667, 0.0685], ["N", 0.5, 0.5, 0.0685], ["N", 0.6667, 0.8333, 0.0685], ["N", 0.5, 0.0, 0.0685], ["N", 0.6667, 0.3333, 0.0685], ["N", 0.8333, 0.6667, 0.0685], ["N", 0.8333, 0.1667, 0.0685], ["Ga", 0.0, 0.5, 0.1099], ["Ga", 0.1667, 0.8333, 0.1099], ["Ga", 0.0, 0.0, 0.1099], ["Ga", 0.1667, 0.3333, 0.1099], ["Ga", 0.3333, 0.6667, 0.1099], ["Ga", 0.3333, 0.1667, 0.1099], ["Ga", 0.5, 0.5, 0.1099], ["Ga", 0.6667, 0.8333, 0.1099], ["Ga", 0.5, 0.0, 0.1099], ["Ga", 0.6667, 0.3333, 0.1099], ["Ga", 0.8333, 0.6667, 0.1099], ["Ga", 0.8333, 0.1667, 0.1099], ["N", 0.1667, 0.6667, 0.1234], ["N", 0.3333, 1.0, 0.1234], ["N", 0.1667, 0.1667, 0.1234], ["N", 0.3333, 0.5, 0.1234], ["N", 0.5, 0.8333, 0.1234], ["N", 0.5, 0.3333, 0.1234], ["N", 0.6667, 0.6667, 0.1234], ["N", 0.8333, 1.0, 0.1234], ["N", 0.6667, 0.1667, 0.1234], ["N", 0.8333, 0.5, 0.1234], ["N", 0.0, 0.8333, 0.1234], ["N", 1.0, 0.3333, 0.1234], ["Ga", 0.1667, 0.6667, 0.1648], ["Ga", 0.3333, 1.0, 0.1648], ["Ga", 0.1667, 0.1667, 0.1648], ["Ga", 0.3333, 0.5, 0.1648], ["Ga", 0.5, 0.8333, 0.1648], ["Ga", 0.5, 0.3333, 0.1648], ["Ga", 0.6667, 0.6667, 0.1648], ["Ga", 0.8333, 1.0, 0.1648], ["Ga", 0.6667, 0.1667, 0.1648], ["Ga", 0.8333, 0.5, 0.1648], ["Ga", 0.0, 0.8333, 0.1648], ["Ga", 1.0, 0.3333, 0.1648], ["N", 0.0, 0.5, 0.1784], ["N", 0.1667, 0.8333, 0.1784], ["N", 0.0, 0.0, 0.1784], ["N", 0.1667, 0.3333, 0.1784], ["N", 0.3333, 0.6667, 0.1784], ["N", 0.3333, 0.1667, 0.1784], ["N", 0.5, 0.5, 0.1784], ["N", 0.6667, 0.8333, 0.1784], ["N", 0.5, 0.0, 0.1784], ["N", 0.6667, 0.3333, 0.1784], ["N", 0.8333, 0.6667, 0.1784], ["N", 0.8333, 0.1667, 0.1784], ["Ga", 0.0, 0.5, 0.2198], ["Ga", 0.1667, 0.8333, 0.2198], ["Ga", 0.0, 0.0, 0.2198], ["Ga", 0.1667, 0.3333, 0.2198], ["Ga", 0.3333, 0.6667, 0.2198], ["Ga", 0.3333, 0.1667, 0.2198], ["Ga", 0.5, 0.5, 0.2198], ["Ga", 0.6667, 0.8333, 0.2198], ["Ga", 0.5, 0.0, 0.2198], ["Ga", 0.6667, 0.3333, 0.2198], ["Ga", 0.8333, 0.6667, 0.2198], ["Ga", 0.8333, 0.1667, 0.2198], ["N", 0.1667, 0.6667, 0.2333], ["N", 0.3333, 1.0, 0.2333], ["N", 0.1667, 0.1667, 0.2333], ["N", 0.3333, 0.5, 0.2333], ["N", 0.5, 0.8333, 0.2333], ["N", 0.5, 0.3333, 0.2333], ["N", 0.6667, 0.6667, 0.2333], ["N", 0.8333, 1.0, 0.2333], ["N", 0.6667, 0.1667, 0.2333], ["N", 0.8333, 0.5, 0.2333], ["N", 0.0, 0.8333, 0.2333], ["N", 1.0, 0.3333, 0.2333], ["H", 0.3333, 1.0, 0.2549], ["H", 0.1667, 0.1667, 0.2549], ["H", 0.3333, 0.5, 0.2549], ["H", 0.5, 0.8333, 0.2549], ["H", 0.6667, 0.6667, 0.2549], ["H", 0.6667, 0.1667, 0.2549], ["H", 0.8333, 0.5, 0.2549], ["H", 0.0, 0.8333, 0.2549], ["H", 1.0, 0.3333, 0.2549], ["La", 0.3928, 0.6953, 0.7881], ["Hf", 0.6488, 0.3434, 0.88], ["N", 0.9464, 0.7817, 0.9091], ["N", 0.5081, 0.9999, 0.9558], ["O", 0.0948, 0.2008, 0.7804], ["O", 0.7108, 0.8856, 0.6306], ["Hf", 0.6557, 0.8005, 0.8378], ["N", 0.9176, 0.3053, 0.7986], ["O", 0.9967, 0.6709, 0.8425], ["N", 0.685, 0.3155, 0.9563], ["Hf", 0.7633, 0.1348, 0.8216], ["O", 0.8845, 0.2006, 0.633], ["N", 0.8424, 0.8789, 0.6874], ["Hf", 0.2887, 0.3139, 0.7662], ["O", 0.7284, 0.948, 0.805], ["La", 0.1584, 0.1098, 0.9376], ["O", 0.6775, 0.0191, 0.6767], ["N", 0.3084, 0.7539, 0.6901], ["O", 0.2278, 0.9997, 0.8196], ["Hf", 0.1399, 0.7953, 0.8076], ["La", 0.5254, 0.7926, 0.658], ["O", 0.3429, 0.8206, 0.8896], ["La", 0.4999, 0.4773, 0.9508], ["La", 0.942, 0.9763, 0.7907], ["Hf", 0.7257, 0.7194, 0.7144], ["O", 0.2932, 0.1534, 0.7471], ["O", 0.688, 0.5527, 0.7433], ["Hf", 0.3228, 0.5884, 0.7076], ["O", 0.7739, 0.9551, 0.9145], ["N", 0.7759, 0.628, 0.961], ["O", 0.5092, 0.5392, 0.6327], ["O", 0.1429, 0.5613, 0.8994], ["O", 0.7698, 0.6121, 0.6852], ["La", 0.5115, 0.8171, 0.9282], ["O", 0.3678, 0.3881, 0.8506], ["N", 0.4707, 0.6824, 0.8627], ["O", 0.4337, 0.3118, 0.7928], ["O", 0.9612, 0.7777, 0.7907], ["Hf", 0.272, 0.6524, 0.8635], ["O", 0.525, 0.3704, 0.9073], ["O", 0.7947, 0.3116, 0.8495], ["O", 0.0261, 0.199, 0.6815], ["N", 0.383, 0.2308, 0.9597], ["O", 0.2803, 0.6399, 0.7476], ["Hf", 0.6316, 0.4866, 0.6545], ["Hf", 0.5391, 0.4416, 0.8238], ["O", 0.5324, 0.6797, 0.7069], ["Hf", 0.4935, 0.1572, 0.9362], ["O", 0.3258, 0.4548, 0.9127], ["Hf", 0.1012, 0.3357, 0.8181], ["Hf", 0.9626, 0.4051, 0.8807], ["O", 0.7375, 0.48, 0.8067], ["O", 0.9704, 0.145, 0.8376], ["O", 0.0781, 0.0894, 0.8893], ["La", 0.4731, 0.0086, 0.8605], ["La", 0.2576, 0.1452, 0.8614], ["O", 0.2974, 0.7741, 0.8295], ["Hf", 0.753, 0.6438, 0.7785], ["Hf", 0.8104, 0.8005, 0.937], ["N", 0.8336, 0.8449, 0.8557], ["Hf", 0.9156, 0.4761, 0.8175], ["N", 0.6667, 0.3415, 0.6365], ["Hf", 0.9313, 0.7976, 0.6601], ["Hf", 0.8592, 0.0406, 0.6611], ["O", 0.6886, 0.001, 0.8572], ["Hf", 0.835, 0.5015, 0.9402], ["La", 0.8425, 0.1618, 0.9437], ["O", 0.2705, 0.4557, 0.6765], ["O", 0.054, 0.5925, 0.7876], ["La", 0.4135, 0.098, 0.7796], ["N", 0.6034, 0.6402, 0.8066], ["N", 0.4394, 0.944, 0.6369], ["O", 0.4965, 0.3444, 0.682], ["O", 0.8087, 0.6552, 0.6315], ["N", 0.3351, 0.6318, 0.9581], ["N", 0.9348, 0.2372, 0.9009], ["Hf", 0.8686, 0.6901, 0.8717], ["O", 0.1107, 0.8068, 0.632], ["O", 0.2574, 0.392, 0.7314], ["La", 0.568, 0.1557, 0.6672], ["O", 0.7961, 0.8195, 0.755], ["O", 0.5076, 0.2488, 0.8481], ["N", 0.1641, 0.5068, 0.62], ["O", 0.3239, 0.0547, 0.6788], ["La", 0.1643, 0.8001, 0.9244], ["La", 0.1505, 0.7446, 0.7262], ["N", 0.0114, 0.5139, 0.956], ["N", 0.2652, 0.4635, 0.7926], ["O", 0.6054, 0.1636, 0.8987], ["O", 0.9333, 0.98, 0.961], ["O", 0.618, 0.6566, 0.9146], ["N", 0.1627, 0.9183, 0.9623], ["O", 0.6502, 0.8017, 0.9631], ["O", 0.0734, 0.801, 0.6875], ["O", 0.3198, 0.0622, 0.9035], ["O", 0.2717, 0.8613, 0.7742], ["Hf", 0.4787, 0.524, 0.8848], ["O", 0.6566, 0.5339, 0.8618], ["La", 0.2653, 0.237, 0.6907], ["La", 0.0615, 0.4126, 0.7536], ["Hf", 0.1725, 0.4762, 0.9379], ["N", 0.8424, 0.4894, 0.8958], ["N", 0.1035, 0.2919, 0.959], ["O", 0.5707, 0.0827, 0.8119], ["La", 0.046, 0.4014, 0.6624], ["Hf", 0.261, 0.8709, 0.6615], ["Hf", 0.8882, 0.0466, 0.8788], ["N", 0.0913, 0.4747, 0.8446], ["O", 0.069, 0.5072, 0.7122], ["O", 0.9896, 0.9817, 0.6364]]}, "structure_after_r2scan": {"lattice_angstrom": [[9.567, 5.524, 0.0], [-9.567, 5.524, 0.0], [0.0, 0.0, 47.267]], "sites_fractional": [["Ga", 0.0178, 0.5035, 0.5927], ["Ga", 0.1599, 0.8334, 0.5935], ["Ga", 0.9978, 0.9992, 0.596], ["Ga", 0.1656, 0.3555, 0.5939], ["Ga", 0.3148, 0.6504, 0.5938], ["Ga", 0.3362, 0.1729, 0.5874], ["Ga", 0.5043, 0.5083, 0.5935], ["Ga", 0.6743, 0.8391, 0.5928], ["Ga", 0.4937, 0.9902, 0.5982], ["Ga", 0.6739, 0.3331, 0.5962], ["Ga", 0.8347, 0.6655, 0.5922], ["Ga", 0.8383, 0.1694, 0.5945], ["N", 0.1686, 0.6781, 0.5778], ["N", 0.3317, 0.0017, 0.5812], ["N", 0.1662, 0.1752, 0.5836], ["N", 0.3397, 0.5006, 0.5782], ["N", 0.4942, 0.8245, 0.5823], ["N", 0.5064, 0.3387, 0.5805], ["N", 0.671, 0.6707, 0.5792], ["N", 0.8397, 0.0057, 0.5794], ["N", 0.6629, 0.1593, 0.5824], ["N", 0.842, 0.4997, 0.581], ["N", 0.9982, 0.8374, 0.5797], ["N", 0.9949, 0.3304, 0.5773], ["Ga", 0.1668, 0.6679, 0.5378], ["Ga", 0.3336, 0.998, 0.5389], ["Ga", 0.164, 0.1679, 0.5393], ["Ga", 0.3344, 0.5003, 0.538], ["Ga", 0.4986, 0.8316, 0.5401], ["Ga", 0.5031, 0.3362, 0.5386], ["Ga", 0.6672, 0.6677, 0.5385], ["Ga", 0.8346, 0.0015, 0.5388], ["Ga", 0.6662, 0.1651, 0.5404], ["Ga", 0.8351, 0.4995, 0.5394], ["Ga", 0.9996, 0.8339, 0.5388], ["Ga", 0.9986, 0.3325, 0.5376], ["N", 0.0, 0.5, 0.5251], ["N", 0.1667, 0.8333, 0.5251], ["N", 0.0, 0.0, 0.5251], ["N", 0.1667, 0.3333, 0.5251], ["N", 0.3333, 0.6667, 0.5251], ["N", 0.3333, 0.1667, 0.5251], ["N", 0.5, 0.5, 0.5251], ["N", 0.6667, 0.8333, 0.5251], ["N", 0.5, 0.0, 0.5251], ["N", 0.6667, 0.3333, 0.5251], ["N", 0.8333, 0.6667, 0.5251], ["N", 0.8333, 0.1667, 0.5251], ["Ga", 0.0, 0.5, 0.4837], ["Ga", 0.1667, 0.8333, 0.4837], ["Ga", 0.0, 0.0, 0.4837], ["Ga", 0.1667, 0.3333, 0.4837], ["Ga", 0.3333, 0.6667, 0.4837], ["Ga", 0.3333, 0.1667, 0.4837], ["Ga", 0.5, 0.5, 0.4837], ["Ga", 0.6667, 0.8333, 0.4837], ["Ga", 0.5, 0.0, 0.4837], ["Ga", 0.6667, 0.3333, 0.4837], ["Ga", 0.8333, 0.6667, 0.4837], ["Ga", 0.8333, 0.1667, 0.4837], ["N", 0.1667, 0.6667, 0.4702], ["N", 0.3333, 1.0, 0.4702], ["N", 0.1667, 0.1667, 0.4702], ["N", 0.3333, 0.5, 0.4702], ["N", 0.5, 0.8333, 0.4702], ["N", 0.5, 0.3333, 0.4702], ["N", 0.6667, 0.6667, 0.4702], ["N", 0.8333, 1.0, 0.4702], ["N", 0.6667, 0.1667, 0.4702], ["N", 0.8333, 0.5, 0.4702], ["N", 0.0, 0.8333, 0.4702], ["N", 1.0, 0.3333, 0.4702], ["Ga", 0.1667, 0.6667, 0.4288], ["Ga", 0.3333, 1.0, 0.4288], ["Ga", 0.1667, 0.1667, 0.4288], ["Ga", 0.3333, 0.5, 0.4288], ["Ga", 0.5, 0.8333, 0.4288], ["Ga", 0.5, 0.3333, 0.4288], ["Ga", 0.6667, 0.6667, 0.4288], ["Ga", 0.8333, 1.0, 0.4288], ["Ga", 0.6667, 0.1667, 0.4288], ["Ga", 0.8333, 0.5, 0.4288], ["Ga", 0.0, 0.8333, 0.4288], ["Ga", 1.0, 0.3333, 0.4288], ["N", 0.0, 0.5, 0.4152], ["N", 0.1667, 0.8333, 0.4152], ["N", 0.0, 0.0, 0.4152], ["N", 0.1667, 0.3333, 0.4152], ["N", 0.3333, 0.6667, 0.4152], ["N", 0.3333, 0.1667, 0.4152], ["N", 0.5, 0.5, 0.4152], ["N", 0.6667, 0.8333, 0.4152], ["N", 0.5, 0.0, 0.4152], ["N", 0.6667, 0.3333, 0.4152], ["N", 0.8333, 0.6667, 0.4152], ["N", 0.8333, 0.1667, 0.4152], ["Ga", 0.0, 0.5, 0.3738], ["Ga", 0.1667, 0.8333, 0.3738], ["Ga", 0.0, 0.0, 0.3738], ["Ga", 0.1667, 0.3333, 0.3738], ["Ga", 0.3333, 0.6667, 0.3738], ["Ga", 0.3333, 0.1667, 0.3738], ["Ga", 0.5, 0.5, 0.3738], ["Ga", 0.6667, 0.8333, 0.3738], ["Ga", 0.5, 0.0, 0.3738], ["Ga", 0.6667, 0.3333, 0.3738], ["Ga", 0.8333, 0.6667, 0.3738], ["Ga", 0.8333, 0.1667, 0.3738], ["N", 0.1667, 0.6667, 0.3603], ["N", 0.3333, 1.0, 0.3603], ["N", 0.1667, 0.1667, 0.3603], ["N", 0.3333, 0.5, 0.3603], ["N", 0.5, 0.8333, 0.3603], ["N", 0.5, 0.3333, 0.3603], ["N", 0.6667, 0.6667, 0.3603], ["N", 0.8333, 1.0, 0.3603], ["N", 0.6667, 0.1667, 0.3603], ["N", 0.8333, 0.5, 0.3603], ["N", 0.0, 0.8333, 0.3603], ["N", 1.0, 0.3333, 0.3603], ["H", 0.3333, 1.0, 0.3387], ["H", 0.1667, 0.1667, 0.3387], ["H", 0.3333, 0.5, 0.3387], ["H", 0.5, 0.8333, 0.3387], ["H", 0.6667, 0.6667, 0.3387], ["H", 0.6667, 0.1667, 0.3387], ["H", 0.8333, 0.5, 0.3387], ["H", 0.0, 0.8333, 0.3387], ["H", 1.0, 0.3333, 0.3387], ["Ga", 0.006, 0.5058, 0.9967], ["Ga", 0.1667, 0.8443, 0.9977], ["Ga", 0.9948, 0.9909, 0.9993], ["Ga", 0.1586, 0.3221, 0.9974], ["Ga", 0.3319, 0.6671, 0.9968], ["Ga", 0.3388, 0.1651, 0.9975], ["Ga", 0.4968, 0.4996, 0.0138], ["Ga", 0.6613, 0.8288, 0.0008], ["Ga", 0.4978, 0.9946, 0.9958], ["Ga", 0.6737, 0.3329, 0.996], ["Ga", 0.8274, 0.6595, 0.0003], ["Ga", 0.8327, 0.1673, 0.011], ["N", 0.1684, 0.6725, 0.0119], ["N", 0.3406, 0.0035, 0.0134], ["N", 0.1654, 0.1598, 0.0122], ["N", 0.325, 0.4942, 0.0134], ["N", 0.4967, 0.8309, 0.013], ["N", 0.5075, 0.3354, 0.0137], ["N", 0.6659, 0.6675, 0.0162], ["N", 0.8302, 0.997, 0.0145], ["N", 0.6628, 0.1645, 0.013], ["N", 0.8358, 0.4958, 0.0129], ["N", 0.9918, 0.8271, 0.0141], ["N", 0.0015, 0.3367, 0.0139], ["Ga", 0.1666, 0.6686, 0.0532], ["Ga", 0.334, 0.9996, 0.0539], ["Ga", 0.1669, 0.1654, 0.0537], ["Ga", 0.3273, 0.5001, 0.0555], ["Ga", 0.4984, 0.8335, 0.054], ["Ga", 0.5008, 0.3285, 0.0555], ["Ga", 0.6709, 0.6704, 0.0569], ["Ga", 0.8336, 0.997, 0.056], ["Ga", 0.6617, 0.1658, 0.055], ["Ga", 0.8341, 0.499, 0.0539], ["Ga", 0.0, 0.8325, 0.0546], ["Ga", 0.0033, 0.3378, 0.0555], ["N", 0.0, 0.5, 0.0685], ["N", 0.1667, 0.8333, 0.0685], ["N", 0.0, 0.0, 0.0685], ["N", 0.1667, 0.3333, 0.0685], ["N", 0.3333, 0.6667, 0.0685], ["N", 0.3333, 0.1667, 0.0685], ["N", 0.5, 0.5, 0.0685], ["N", 0.6667, 0.8333, 0.0685], ["N", 0.5, 0.0, 0.0685], ["N", 0.6667, 0.3333, 0.0685], ["N", 0.8333, 0.6667, 0.0685], ["N", 0.8333, 0.1667, 0.0685], ["Ga", 0.0, 0.5, 0.1099], ["Ga", 0.1667, 0.8333, 0.1099], ["Ga", 0.0, 0.0, 0.1099], ["Ga", 0.1667, 0.3333, 0.1099], ["Ga", 0.3333, 0.6667, 0.1099], ["Ga", 0.3333, 0.1667, 0.1099], ["Ga", 0.5, 0.5, 0.1099], ["Ga", 0.6667, 0.8333, 0.1099], ["Ga", 0.5, 0.0, 0.1099], ["Ga", 0.6667, 0.3333, 0.1099], ["Ga", 0.8333, 0.6667, 0.1099], ["Ga", 0.8333, 0.1667, 0.1099], ["N", 0.1667, 0.6667, 0.1234], ["N", 0.3333, 1.0, 0.1234], ["N", 0.1667, 0.1667, 0.1234], ["N", 0.3333, 0.5, 0.1234], ["N", 0.5, 0.8333, 0.1234], ["N", 0.5, 0.3333, 0.1234], ["N", 0.6667, 0.6667, 0.1234], ["N", 0.8333, 1.0, 0.1234], ["N", 0.6667, 0.1667, 0.1234], ["N", 0.8333, 0.5, 0.1234], ["N", 0.0, 0.8333, 0.1234], ["N", 1.0, 0.3333, 0.1234], ["Ga", 0.1667, 0.6667, 0.1648], ["Ga", 0.3333, 1.0, 0.1648], ["Ga", 0.1667, 0.1667, 0.1648], ["Ga", 0.3333, 0.5, 0.1648], ["Ga", 0.5, 0.8333, 0.1648], ["Ga", 0.5, 0.3333, 0.1648], ["Ga", 0.6667, 0.6667, 0.1648], ["Ga", 0.8333, 1.0, 0.1648], ["Ga", 0.6667, 0.1667, 0.1648], ["Ga", 0.8333, 0.5, 0.1648], ["Ga", 0.0, 0.8333, 0.1648], ["Ga", 1.0, 0.3333, 0.1648], ["N", 0.0, 0.5, 0.1784], ["N", 0.1667, 0.8333, 0.1784], ["N", 0.0, 0.0, 0.1784], ["N", 0.1667, 0.3333, 0.1784], ["N", 0.3333, 0.6667, 0.1784], ["N", 0.3333, 0.1667, 0.1784], ["N", 0.5, 0.5, 0.1784], ["N", 0.6667, 0.8333, 0.1784], ["N", 0.5, 0.0, 0.1784], ["N", 0.6667, 0.3333, 0.1784], ["N", 0.8333, 0.6667, 0.1784], ["N", 0.8333, 0.1667, 0.1784], ["Ga", 0.0, 0.5, 0.2198], ["Ga", 0.1667, 0.8333, 0.2198], ["Ga", 0.0, 0.0, 0.2198], ["Ga", 0.1667, 0.3333, 0.2198], ["Ga", 0.3333, 0.6667, 0.2198], ["Ga", 0.3333, 0.1667, 0.2198], ["Ga", 0.5, 0.5, 0.2198], ["Ga", 0.6667, 0.8333, 0.2198], ["Ga", 0.5, 0.0, 0.2198], ["Ga", 0.6667, 0.3333, 0.2198], ["Ga", 0.8333, 0.6667, 0.2198], ["Ga", 0.8333, 0.1667, 0.2198], ["N", 0.1667, 0.6667, 0.2333], ["N", 0.3333, 1.0, 0.2333], ["N", 0.1667, 0.1667, 0.2333], ["N", 0.3333, 0.5, 0.2333], ["N", 0.5, 0.8333, 0.2333], ["N", 0.5, 0.3333, 0.2333], ["N", 0.6667, 0.6667, 0.2333], ["N", 0.8333, 1.0, 0.2333], ["N", 0.6667, 0.1667, 0.2333], ["N", 0.8333, 0.5, 0.2333], ["N", 0.0, 0.8333, 0.2333], ["N", 1.0, 0.3333, 0.2333], ["H", 0.3333, 1.0, 0.2549], ["H", 0.1667, 0.1667, 0.2549], ["H", 0.3333, 0.5, 0.2549], ["H", 0.5, 0.8333, 0.2549], ["H", 0.6667, 0.6667, 0.2549], ["H", 0.6667, 0.1667, 0.2549], ["H", 0.8333, 0.5, 0.2549], ["H", 0.0, 0.8333, 0.2549], ["H", 1.0, 0.3333, 0.2549], ["La", 0.4104, 0.6944, 0.7889], ["Hf", 0.654, 0.3339, 0.8796], ["N", 0.9499, 0.7564, 0.9117], ["N", 0.5188, 0.0007, 0.9556], ["O", 0.1092, 0.201, 0.7791], ["O", 0.7152, 0.889, 0.6301], ["Hf", 0.6675, 0.7961, 0.8378], ["N", 0.9315, 0.3021, 0.799], ["O", 0.0035, 0.6665, 0.8432], ["N", 0.6834, 0.3288, 0.9547], ["Hf", 0.7754, 0.1318, 0.8218], ["O", 0.8943, 0.2012, 0.6323], ["N", 0.8413, 0.8712, 0.6859], ["Hf", 0.3032, 0.3153, 0.7659], ["O", 0.7357, 0.9426, 0.8046], ["La", 0.1637, 0.1057, 0.9378], ["O", 0.6956, 0.0314, 0.6775], ["N", 0.3215, 0.7591, 0.6902], ["O", 0.2535, 0.9947, 0.8239], ["Hf", 0.1488, 0.7955, 0.8088], ["La", 0.542, 0.8012, 0.6605], ["O", 0.3543, 0.8166, 0.8887], ["La", 0.5206, 0.4659, 0.9503], ["La", 0.9438, 0.9784, 0.7865], ["Hf", 0.7355, 0.7122, 0.7139], ["O", 0.3116, 0.1608, 0.7453], ["O", 0.7209, 0.5532, 0.7429], ["Hf", 0.3316, 0.5893, 0.708], ["O", 0.7844, 0.9518, 0.9145], ["N", 0.7791, 0.6277, 0.9619], ["O", 0.5147, 0.5341, 0.6321], ["O", 0.1484, 0.5559, 0.8992], ["O", 0.7865, 0.6108, 0.6843], ["La", 0.5227, 0.8156, 0.9275], ["O", 0.3768, 0.385, 0.8501], ["N", 0.4801, 0.6764, 0.861], ["O", 0.4444, 0.3097, 0.7926], ["O", 0.9739, 0.7879, 0.7918], ["Hf", 0.2826, 0.6468, 0.8635], ["O", 0.5187, 0.3572, 0.9051], ["O", 0.8022, 0.3062, 0.8495], ["O", 0.0408, 0.1961, 0.6804], ["N", 0.3856, 0.2234, 0.9594], ["O", 0.2987, 0.6489, 0.7482], ["Hf", 0.6408, 0.4881, 0.6538], ["Hf", 0.5517, 0.4391, 0.8236], ["O", 0.5419, 0.6736, 0.707], ["Hf", 0.4968, 0.1505, 0.9356], ["O", 0.3398, 0.467, 0.9127], ["Hf", 0.1152, 0.3313, 0.819], ["Hf", 0.9702, 0.3995, 0.8806], ["O", 0.7493, 0.4769, 0.8063], ["O", 0.9817, 0.1389, 0.8375], ["O", 0.0816, 0.0736, 0.8897], ["La", 0.4769, 0.0008, 0.858], ["La", 0.2708, 0.146, 0.8632], ["O", 0.306, 0.7671, 0.8293], ["Hf", 0.7716, 0.6422, 0.7787], ["Hf", 0.8205, 0.7981, 0.9372], ["N", 0.839, 0.8359, 0.8577], ["Hf", 0.927, 0.4723, 0.8178], ["N", 0.6691, 0.3406, 0.6354], ["Hf", 0.9397, 0.7941, 0.6599], ["Hf", 0.8718, 0.0424, 0.6607], ["O", 0.698, 0.9957, 0.8568], ["Hf", 0.8501, 0.5136, 0.9391], ["La", 0.8545, 0.1601, 0.9433], ["O", 0.2829, 0.46, 0.6762], ["O", 0.0574, 0.5924, 0.7874], ["La", 0.4248, 0.0968, 0.7803], ["N", 0.6161, 0.6369, 0.8056], ["N", 0.4498, 0.9485, 0.6372], ["O", 0.5131, 0.3489, 0.6823], ["O", 0.8161, 0.6546, 0.6308], ["N", 0.3331, 0.648, 0.9572], ["N", 0.9437, 0.2313, 0.9004], ["Hf", 0.8752, 0.6803, 0.873], ["O", 0.1201, 0.8066, 0.6321], ["O", 0.2741, 0.3983, 0.7317], ["La", 0.5802, 0.1609, 0.6675], ["O", 0.8032, 0.8139, 0.7536], ["O", 0.5185, 0.2436, 0.8469], ["N", 0.1649, 0.5056, 0.6196], ["O", 0.3353, 0.0606, 0.678], ["La", 0.1839, 0.7981, 0.9261], ["La", 0.1617, 0.748, 0.7264], ["N", 0.015, 0.5094, 0.9557], ["N", 0.2751, 0.4617, 0.7926], ["O", 0.607, 0.1544, 0.8981], ["O", 0.9396, 0.9805, 0.9613], ["O", 0.6335, 0.6539, 0.9139], ["N", 0.1664, 0.9136, 0.962], ["O", 0.6562, 0.8005, 0.9629], ["O", 0.0856, 0.8074, 0.6878], ["O", 0.3238, 0.0534, 0.905], ["O", 0.2699, 0.8655, 0.7741], ["Hf", 0.4898, 0.5223, 0.8845], ["O", 0.6653, 0.5266, 0.8617], ["La", 0.2816, 0.2399, 0.6921], ["La", 0.077, 0.4191, 0.7551], ["Hf", 0.1842, 0.479, 0.9377], ["N", 0.8464, 0.4781, 0.8954], ["N", 0.1154, 0.2951, 0.9587], ["O", 0.5847, 0.0776, 0.8102], ["La", 0.0582, 0.4017, 0.6629], ["Hf", 0.272, 0.8747, 0.6617], ["Hf", 0.8967, 0.0399, 0.8784], ["N", 0.1, 0.4698, 0.8444], ["O", 0.0874, 0.5087, 0.7122], ["O", 0.9926, 0.9767, 0.6355]]}, "definitions": "The barrier for holes is the channel's valence edge less the insulator's, and that for electrons is the insulator's conduction edge less the channel's. By our own rule, the glass's valence edge passes over one filled level for every 20 anions, which in oxides usually puts it 0.2 to 0.7 eV under the highest, and with nitrogen can put it further. Its conduction edge passes over up to as many empty levels that are spread over fewer than ten atoms.", "run_times": ["r²SCAN and HSE06 on the channel's crystal (4 atoms): 11 s on 16 vCPUs (Intel Xeon).", "melt, quench and vibrations of the glass with PET-MAD, 6 runs (98 atoms): 682 to 764 s each on 4 vCPUs (Intel Xeon).", "r²SCAN relaxation of the glass in the DFT code, 6 runs (98 atoms): 229 to 526 s each on 16 vCPUs (Intel Xeon).", "levels of the glass in the DFT code, once with HSE06 and twice with dielectric-dependent PBE0, 6 runs (98 atoms): 646 to 1,041 s each on 16 vCPUs (Intel Xeon).", "melt and quench of the insulator on the channel with PET-MAD, 10 runs (278 atoms): 1,190 to 1,556 s each on 16 vCPUs (AMD EPYC).", "r²SCAN relaxation of the stack in the DFT code, 10 runs (368 atoms): 629 to 1,324 s each on 16 vCPUs (AMD EPYC, Intel Xeon)."]}